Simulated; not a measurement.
{"formula": "Sr2CaIrO6", "space_group": "Fm-3m", "property": "effective masses", "method": {"name": "r²SCAN without spin–orbit coupling or phonons, as the bare bands' conductivity masses, averaged over each edge's carriers at 300 K", "program": "The DFT code and BoltzTraP2 26.3.1", "known_error": "We have no test on magnets, whose masses depend strongly on the functional."}, "notes": ["The distance to the next band is the least at one k-point, among the states within 0.1 eV of the edge.", "The masses are averaged over magnetic domains.", "Spin–orbit coupling on its heavy atoms can change the masses markedly.", "The moments are held in their order, which a real crystal may have lost at 300 K. Another order, even of nearly the same energy, can halve or double a heavy mass.", "The remaining notes are on the crystal's structure and ground state.", "The magnetic orders were compared without spin–orbit coupling, which is strong on Ir, and can change which is lowest.", "r²SCAN can choose the wrong magnetic order, or give one to a crystal that really has none."], "caution": "Some of these results are doubtful; see the notes after them.", "structure": {"cell": {"a": 8.22}, "sites": [["Sr", "8c", 0.25, 0.25, 0.25], ["Ca", "4a", 0, 0, 0], ["Ir", "4b", 0.5, 0.5, 0.5], ["O", "24e", 0.2678, 0, 0]], "relaxed_in": "r²SCAN", "starting_structure": "a calculated one from the Open Quantum Materials Database"}, "values": {"electron_mass_mₑ": 0.85, "electron_density_of_states_mass_mₑ": 1.5, "effective_density_of_conduction_states_at_300_K_per_cm3": 4.5e+19, "distance_to_the_next_conduction_band_of_its_spin_eV": 0.58, "hole_mass_mₑ": 1.9, "hole_density_of_states_mass_mₑ": 3.1, "effective_density_of_valence_states_at_300_K_per_cm3": 1.4e+20, "distance_to_the_next_valence_band_of_its_spin_eV": 0.32}, "ground_state": {"method": "r²SCAN", "program": "dft", "energy_above_hull_meV_per_atom": 49, "magnetic_order": "antiferromagnetic"}, "notes_on_the_results": {"notes": ["The gap of these bands, 0.34 eV, is well under HSE06's, 1.51, but HSE06 can overstate the gaps of such compounds, so either may be the nearer.", "The real crystal may be a metal, without these band edges.", "The magnetic cell is twice as large as the crystal's primitive cell. That folds the bands, so the next band can be the same one, brought from another wavevector.", "The remaining notes are on the crystal's structure and ground state.", "The crystal lies 49 meV per atom above another structure of this formula, one from the Materials Project in space group P2_1/c.", "Without a U, the gap in r²SCAN of a compound with moments on an open d shell can be several times too narrow."]}, "run_times": {"this_property": ["r²SCAN single point with band energies, 5 runs (20 atoms, 150 k-points, spin-polarised): from 14 s (bands at 211 k-points) to 59 s (bands at 320 k-points) on 16 vCPUs, summing to 2.1 min.", "BoltzTraP2, band interpolation and Boltzmann transport (20 atoms, 8 bands, 365 irreducible k-points): 4 s on 4 vCPUs (AMD EPYC).", "Together these used 34 vCPU-minutes."]}}